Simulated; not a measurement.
{"formula": "Rh2CoSn", "space_group": "I4/mmm", "property": "relaxed structure and formation energy", "method": {"name": "r²SCAN", "program": "dft", "known_error": "On magnetic metals in our tests, it missed measured formation enthalpies by 0.08 eV per atom and volumes by 2% on average."}, "notes": ["A learned potential took the relaxation's first steps, and DFT finished it. No distortion of lower symmetry was looked for, except any that an order of spins or orbitals brings, so the crystal may be unstable against one.", "The values with spin–orbit coupling rest on a further run, with no atom moved and the spins started along c. All the others leave it out.", "The hull is built from a list of measured and predicted phases of these elements, in the same method. Most of those were relaxed by a learned potential and then loosely by DFT, which in a few left the potential's cell as it was.", "In our tests the cohesive energies of 22 transition metals missed by 0.4 eV per atom on average, and a compound carries its elements' errors in proportion.", "The states at the Fermi level are averaged over about 0.1 eV.", "The formation energy is relative to fcc Rh, ferromagnetic fcc Co (lower in r²SCAN than its usual form) and grey Sn.", "r²SCAN puts the magnetic metals Cr, Fe and Co too low in energy beside many of their compounds, so one that has been made can seem unstable, most of all where that element is among its competing phases. In our tests, the formation energies of CoSb, Co₂P, Zr₂Co, HfCo₂, FeGe, FeSi and Cr₃Si lay about 0.1 to 0.2 eV per atom above measured ones, but those of Pt's alloys with Cr or Fe (CrPt₃, FePt, FePt₃ and Fe₃Pt) lay about as far below. r²SCAN puts grey tin, the reference for Sn, about 0.1 eV per atom too far below white tin, the metal (against the real difference in Mehl et al., arXiv:2010.07168). So a metal's formation energy can be about 0.1 eV too high for each Sn atom, as our fit to measured intermetallics also finds, with a wide scatter. That changes its energy above the hull only where elemental Sn is a competing phase.", "r²SCAN can give a metal moments that are too large, or that the real one lacks, and can choose the wrong order."], "caution": "Some of these results are doubtful; see the notes after them.", "structure": {"cell": {"a": 4.289, "c": 6.39}, "sites": [["Rh", "4d", 0, 0.5, 0.25], ["Co", "2a", 0, 0, 0], ["Sn", "2b", 0, 0, 0.5]], "relaxed_in": "r²SCAN", "before_relaxation": {"source": "a calculated one from the Materials Project", "space_group": "I4/mmm", "cell": {"a": 4.085, "c": 7.166}, "sites": [["Rh", "4d", 0, 0.5, 0.25], ["Co", "2a", 0, 0, 0], ["Sn", "2b", 0, 0, 0.5]]}}, "values": {"formation_energy_eV_per_atom": -0.265, "energy_above_hull_meV_per_atom": 15, "cohesive_energy_eV_per_atom": 4.98, "band_gap_eV": 0.0, "states_at_fermi_level_per_eV_per_atom": 0.35, "unenhanced_sommerfeld_coefficient_mJ_per_K2_per_mol_of_atoms": 0.82, "density_g_per_cm3": 10.83, "volume_Å3_per_atom": 14.7, "magnetic_order": "ferromagnetic", "kind_of_order_is_decided_in_this_method": true, "net_moment_μB_per_formula_unit": 2.76, "formation_energy_with_spin_orbit_eV_per_atom": -0.261, "band_gap_with_spin_orbit_eV": 0.0, "states_at_fermi_level_with_spin_orbit_per_eV_per_atom": 0.33, "dimensions_of_bonding": 3, "is_polar": false, "nearest_neighbours_Å": {"Rh–Co": 2.67, "Rh–Sn": 2.67}, "neighbours": {"Rh": "4 Co at 2.67 Å, 4 Sn at 2.67 Å and 4 Rh at 3.03 Å", "Co": "8 Rh at 2.67 Å and 4 Sn at 3.03 Å", "Sn": "8 Rh at 2.67 Å and 4 Co at 3.03 Å"}, "lowest_mixture_of_other_formulas": [{"formula": "Rh2Sn", "space_group": "Pnma", "share_of_atoms": 0.75, "formation_energy_eV_per_atom": -0.373, "structure_is_from": "the Materials Project"}, {"formula": "Co", "share_of_atoms": 0.25}], "energy_above_that_mixture_meV_per_atom": 15}, "measured": ["Measured: saturation moment per atom 0.61 μB."], "notes_on_the_results": {"notes": ["Another structure of this formula, one built by analogy with a form of Rh₂MnSn, in space group Fm-3m, lies 1 meV per atom above the crystal, which counts as a tie, and has nearly the same volume."]}, "run_times": {"relaxation_and_ground_state": ["r²SCAN single point, 17 runs: from 4 s (4 atoms, 9×9×9 k-mesh, light settings) to 2.1 min (16 atoms, 200 k-points, spin-polarised, light settings) on 4 vCPUs, summing to 7.7 min.", "r²SCAN single point, 3 runs (spin-polarised, light settings): from 12 s to 18 s (both of those: 8 atoms, 500 k-points) on 16 vCPUs (AMD EPYC), summing to 44 s.", "r²SCAN relaxation, 4 runs (spin-polarised): from 37 s (4 atoms, 576 k-points, 6 steps) to 78 s (4 atoms, 9×9×9 k-mesh, 10 steps) on 4 vCPUs, summing to 3.6 min.", "r²SCAN relaxation (4 atoms, 3,888 k-points, spin-polarised, 6 steps): 27 s on one H100 GPU.", "r²SCAN single point with band energies (4 atoms, 3,888 k-points, bands at 307 k-points, spin-polarised): 52 s on 4 vCPUs (AMD EPYC 9R45).", "r²SCAN single point with density of states (4 atoms, 14×14×14 k-mesh, spin-polarised): 44 s on 4 vCPUs (Intel Xeon 6975P-C).", "r²SCAN+SOC single point with density of states (4 atoms, 14×14×14 k-mesh): 18 s on one H100 GPU.", "Together these used 63 vCPU-minutes and 44 s of an H100."]}}